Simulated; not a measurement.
{"formula": "Zr9Mo4Pd", "space_group": "P6_3/mmc", "property": "optical response and colour of a metal", "method": {"name": "r²SCAN", "program": "dft", "known_error": "In our tests on 21 metals, its reflectance near 633 nm missed the measured one by 4 percentage points in the median, but by 19 to 28 in copper, TiN and AuAl₂, and in an earlier test by 38 in VN."}, "notes": ["The spectrum is that of independent particles, without local fields or spin–orbit coupling. The free electrons' damping isn't calculated, but taken as 0.1 eV. The transitions between bands are smeared by 0.1 eV, and their lifetimes, which would smooth peaks and dips, are left out.", "A reflectance is a flat surface's at normal incidence, and the colour is that of its mirror reflection in daylight. They and ε are means over polarisations. The film is free-standing and has that mean ε, and the sunlight is AM1.5G. The sphere is far smaller than the wavelength, and a value for a range is a mean over photon energy.", "The lowest plasmon is taken as the first energy at which ε₁ rises through zero with an ε₂ under 2, or under 5 if that zero is sharp. The strongest peak of energy loss can lie far higher. Over 8 eV ε₁ often grazes zero, so the plasmon can be many eV wide, and another zero could have counted. Its energy hasn't been tested against measurement."], "structure": {"cell": {"a": 8.883, "c": 8.474}, "sites": [["Zr", "6h", 0.5434, 0.0868, 0.25], ["Zr", "12k", 0.1957, 0.3914, 0.0529], ["Mo", "2a", 0, 0, 0], ["Mo", "6h", 0.8906, 0.7812, 0.25], ["Pd", "2c", "1/3", "2/3", 0.25]], "relaxed_in": "r²SCAN", "starting_structure": "a guess, made by putting other elements into another crystal's structure, and relaxing or resizing it with learned potentials"}, "values": {"unscreened_plasma_energy_of_free_electrons_eV": 2.12, "polarisation_of_plasmon_and_onset": "none, as they are those of the mean ε", "lowest_plasmon_eV": 17.7, "interband_onset_eV": null, "reflectance_percent": {"450 nm": 56, "550 nm": 59, "633 nm": 62, "650 nm": 62}, "permittivity_at_633_nm": {"ε1": -4.3, "ε2": 28}, "interband_ε2": {"0.5 eV": 113, "0.75 eV": 70, "1 eV": 51, "1.25 eV": 42, "1.5 eV": 39, "2 eV": 27, "3 eV": 18, "5 eV": 11}, "plasmonic_quality_−ε1/ε2_at_633_nm": 0.15, "colour_CIELAB": {"L*": 82, "a*": 1, "b*": 2, "C*": 2}, "sunlight_absorbed_by_an_opaque_piece_percent": 37, "daylight_through_a_10_nm_film_percent": 18, "width_of_hyperbolic_range_eV": 0.0, "absorption_of_a_small_sphere_in_water_um2_per_um3": {"400 to 700 nm": 12, "700 to 1350 nm": 3.6}, "mean_interband_ε2_from_800_to_2500_nm": 58}, "ground_state": {"method": "r²SCAN", "program": "dft", "energy_above_hull_meV_per_atom": 15, "magnetic_order": "none"}, "notes_on_the_results": {"notes": ["The mean ε₁ first rises through zero at 0.21 eV, but with an ε₂ of 238 that is too damped to count as a plasmon. The lowest zero that is sharp, or has little loss, is the plasmon at 17.70 eV.", "The mean ε₂ of the transitions between bands is already over 1 at 0.3 eV, the lowest energy that is looked at, so no onset is given. A clear window, in which it stays under 1 just above the plasmon, is looked for only where the plasmon lies under 5 eV.", "At 633 nm, depending on the polarisation, it reflects 63% across c and 59% along c, a contrast of 4 points.", "The absorption of a small sphere of it in water has no strong, clear peak between 0.5 and 5 eV, but rises to 49 μm² per μm³ by 5 eV. The sphere's plasmon needs ε₁ near −3.5 and a small ε₂.", "From 2.13 eV to 2.54 eV, ε₁ is negative for one polarisation and positive for another, and that is the widest of several such stretches. But to count as hyperbolic it has to be larger in size than ε₂ in both, and no such range is 0.05 eV wide. Within that stretch it comes nearest at 2.28 eV, where ε is −5.7 + 23i across c and 4.1 + 24i along c."]}, "run_times": {"this_property": ["r²SCAN single point with independent-particle optics (28 atoms, 5×5×5 k-mesh, 489 bands, k·p interpolation between the k-points): 3.0 min on 16 vCPUs (Intel Xeon)."]}}